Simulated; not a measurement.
{"series": "Y in conducting carbides, on a metal's site", "what_changes": "the host", "about": "These values are gathered from the members' own records, and the series may have further members that aren't given here. A pair of members is compared in the methods that have both. The methods disagree on it if two put it in opposite orders, each by more than any stated margin, and it's otherwise too close to tell if one is within that margin. Signs are counted likewise. A percentage is null where the mean size is within the margin. Agreement between methods doesn't show that they're right.", "quantities": [{"quantity": "the solution energy from the guest's element, with the replaced atom going to its own pure element, in eV", "methods_and_checks": [{"for": ["TiC (Ti site)", "Ti₂AlC (Al site)", "Ti₂AlC (Ti site)", "Ti₃SiC₂ (Ti site)", "V₂AlC (Al site)", "V₂AlC (V site)", "ZrC (Zr site)", "NbC (Nb site)", "Mo₂C (Mo site)", "hexagonal MoC (Mo site)", "HfC (Hf site)", "TaC (Ta site)", "Ta₂AlC (Al site)", "Ta₂AlC (Ta site)", "Ta₂C (Ta site)", "WC (W site)", "W₂C (W site)"], "about": "Calculated in the DFT code at 0 K, at r²SCAN's structures, which began from a learned potential's search. The other methods are single points. These solution energies haven't been checked against measurements."}, {"for": ["VC (V site)"], "about": "The other methods are single points. These solution energies haven't been checked against measurements."}], "members": [{"member": "TiC (Ti site)", "r²SCAN": 3.46, "PBEsol": 3.44, "RPBE": 3.22, "optB86b-vdW": 3.27}, {"member": "Ti₂AlC (Al site)", "r²SCAN": 1.64, "PBEsol": 1.42, "RPBE": 1.58, "optB86b-vdW": 1.45}, {"member": "Ti₂AlC (Ti site)", "r²SCAN": 1.84, "PBEsol": 1.91, "RPBE": 1.77, "optB86b-vdW": 1.75}, {"member": "Ti₃SiC₂ (Ti site)", "r²SCAN": 1.65, "PBEsol": 1.83, "RPBE": 1.62, "optB86b-vdW": 1.7}, {"member": "VC (V site)"}, {"member": "V₂AlC (Al site)", "r²SCAN": 2.33, "PBEsol": 2.13, "RPBE": 2.13, "optB86b-vdW": 2.07}, {"member": "V₂AlC (V site)", "r²SCAN": 2.43, "PBEsol": 2.35, "RPBE": 2.23, "optB86b-vdW": 2.18}, {"member": "ZrC (Zr site)", "r²SCAN": 1.81, "PBEsol": 1.82, "RPBE": 1.77, "optB86b-vdW": 1.72}, {"member": "NbC (Nb site)", "note": "Its own record lists a doubt.", "r²SCAN": 0.66, "PBEsol": 0.86, "RPBE": 0.82}, {"member": "Mo₂C (Mo site)", "r²SCAN": 0.53, "PBEsol": 0.71, "RPBE": 0.7, "optB86b-vdW": 0.55}, {"member": "hexagonal MoC (Mo site)", "r²SCAN": 3.4, "PBEsol": 3.52, "RPBE": 3.38, "optB86b-vdW": 3.25}, {"member": "HfC (Hf site)", "r²SCAN": 2.16, "PBEsol": 2.14, "RPBE": 2.02, "optB86b-vdW": 2.0}, {"member": "TaC (Ta site)", "r²SCAN": 0.5, "PBEsol": 0.69, "RPBE": 0.61}, {"member": "Ta₂AlC (Al site)", "r²SCAN": 1.95, "PBEsol": 1.82, "RPBE": 1.87, "optB86b-vdW": 1.8}, {"member": "Ta₂AlC (Ta site)", "r²SCAN": 0.82, "PBEsol": 0.82, "RPBE": 0.79, "optB86b-vdW": 0.68}, {"member": "Ta₂C (Ta site)", "r²SCAN": 2.0, "PBEsol": 2.07, "RPBE": 2.02, "optB86b-vdW": 1.92}, {"member": "WC (W site)", "note": "Its own record lists a doubt.", "r²SCAN": 4.08, "PBEsol": 3.98, "RPBE": 3.92, "optB86b-vdW": 3.74}, {"member": "W₂C (W site)", "r²SCAN": 0.1, "PBEsol": 0.24, "RPBE": 0.24, "optB86b-vdW": 0.09}]}, {"quantity": "the migration barrier of the guest and a vacancy as a pair, along the easiest direction, in eV", "methods_and_checks": [{"for": ["TiC (Ti site)", "Ti₂AlC (Al site)", "V₂AlC (Al site)", "ZrC (Zr site)", "NbC (Nb site)", "Mo₂C (Mo site)", "hexagonal MoC (Mo site)", "HfC (Hf site)", "TaC (Ta site)", "Ta₂AlC (Al site)", "Ta₂C (Ta site)", "WC (W site)", "W₂C (W site)"], "about": "Calculated in the DFT code at 0 K, at r²SCAN's structures, which began from a learned potential's search. The other methods are single points. In compounds, activation energies were on average 51% off the measured ones, and 9 of 10 were too high. That misses our mark for the values."}, {"for": ["VC (V site)"], "about": "The other methods are single points. In compounds, activation energies were on average 51% off the measured ones, and 9 of 10 were too high. That misses our mark for the values."}], "members": [{"member": "TiC (Ti site)", "note": "A host atom's hop limits the path, and atoms can take wrong sites well under its top. Cycles with two host atoms on wrong sites weren't tried, so the barrier is an upper bound. Its own record lists a doubt.", "r²SCAN": 5.52, "PBEsol": 5.67, "RPBE": 5.21, "optB86b-vdW": 5.37}, {"member": "Ti₂AlC (Al site)", "r²SCAN": 0.79, "PBEsol": 0.84}, {"member": "VC (V site)"}, {"member": "V₂AlC (Al site)", "note": "A host atom's hop limits the path, and atoms can take wrong sites well under its top. Cycles with two host atoms on wrong sites weren't tried, so the barrier is an upper bound. Its own record lists a doubt.", "r²SCAN": 0.91, "PBEsol": 0.6, "RPBE": 0.7, "optB86b-vdW": 0.71}, {"member": "ZrC (Zr site)", "note": "Its own record lists a doubt.", "r²SCAN": 5.03, "PBEsol": 4.95, "RPBE": 4.77, "optB86b-vdW": 4.86}, {"member": "NbC (Nb site)", "note": "Its own record lists a doubt.", "r²SCAN": 4.8, "PBEsol": 5.17, "RPBE": 4.69, "optB86b-vdW": 5.0}, {"member": "Mo₂C (Mo site)", "r²SCAN": 3.48, "PBEsol": 3.62, "RPBE": 3.34, "optB86b-vdW": 3.48}, {"member": "hexagonal MoC (Mo site)", "r²SCAN": 3.44, "PBEsol": 3.78, "RPBE": 3.47, "optB86b-vdW": 3.58}, {"member": "HfC (Hf site)", "note": "Its own record lists a doubt.", "r²SCAN": 5.27, "PBEsol": 5.19, "RPBE": 4.98, "optB86b-vdW": 5.08}, {"member": "TaC (Ta site)", "r²SCAN": 5.32, "PBEsol": 5.63, "RPBE": 5.18, "optB86b-vdW": 5.45}, {"member": "Ta₂AlC (Al site)", "note": "A host atom's hop limits the path, and atoms can take wrong sites well under its top. Cycles with two host atoms on wrong sites weren't tried, so the barrier is an upper bound. Its own record lists a doubt.", "r²SCAN": 1.27, "PBEsol": 1.05, "RPBE": 1.14, "optB86b-vdW": 1.14}, {"member": "Ta₂C (Ta site)", "PBEsol": 4.2, "RPBE": 4.06, "optB86b-vdW": 4.03}, {"member": "WC (W site)", "note": "Its own record lists a doubt.", "r²SCAN": 4.27, "PBEsol": 4.49, "RPBE": 4.21, "optB86b-vdW": 4.29}, {"member": "W₂C (W site)", "r²SCAN": 3.28, "PBEsol": 3.4, "RPBE": 3.12, "optB86b-vdW": 3.25}]}, {"quantity": "the activation energy at a fixed concentration of vacancies, in eV", "methods_and_checks": [{"for": ["TiC (Ti site)", "Ti₂AlC (Al site)", "V₂AlC (Al site)", "ZrC (Zr site)", "NbC (Nb site)", "Mo₂C (Mo site)", "hexagonal MoC (Mo site)", "HfC (Hf site)", "TaC (Ta site)", "Ta₂AlC (Al site)", "Ta₂C (Ta site)", "WC (W site)", "W₂C (W site)"], "about": "Calculated in the DFT code at 0 K, at r²SCAN's structures, which began from a learned potential's search. The other methods are single points. In compounds, activation energies were on average 51% off the measured ones, and 9 of 10 were too high. That misses our mark for the values."}, {"for": ["VC (V site)"], "about": "The other methods are single points. In compounds, activation energies were on average 51% off the measured ones, and 9 of 10 were too high. That misses our mark for the values."}]}, {"quantity": "the binding energy of the lowest pair of the guest and a vacancy, positive where they attract, in eV", "methods_and_checks": [{"for": ["TiC (Ti site)", "Ti₂AlC (Al site)", "V₂AlC (Al site)", "ZrC (Zr site)", "NbC (Nb site)", "Mo₂C (Mo site)", "hexagonal MoC (Mo site)", "HfC (Hf site)", "TaC (Ta site)", "Ta₂AlC (Al site)", "Ta₂C (Ta site)", "WC (W site)", "W₂C (W site)"], "about": "Calculated in the DFT code at 0 K, at r²SCAN's structures, which began from a learned potential's search. The other methods are single points. In compounds, activation energies were on average 51% off the measured ones, and 9 of 10 were too high. That misses our mark for the values."}, {"for": ["VC (V site)"], "about": "The other methods are single points. In compounds, activation energies were on average 51% off the measured ones, and 9 of 10 were too high. That misses our mark for the values."}], "members": [{"member": "TiC (Ti site)", "note": "A host atom's hop limits the path, and atoms can take wrong sites well under its top. Cycles with two host atoms on wrong sites weren't tried, so the barrier is an upper bound. Its own record lists a doubt.", "r²SCAN": 1.09, "PBEsol": 1.05, "RPBE": 0.95, "optB86b-vdW": 1.03}, {"member": "Ti₂AlC (Al site)", "r²SCAN": -0.02, "PBEsol": -0.02, "RPBE": -0.02, "optB86b-vdW": -0.02}, {"member": "VC (V site)"}, {"member": "V₂AlC (Al site)", "note": "A host atom's hop limits the path, and atoms can take wrong sites well under its top. Cycles with two host atoms on wrong sites weren't tried, so the barrier is an upper bound. Its own record lists a doubt.", "PBEsol": 0.13, "RPBE": 0.22, "optB86b-vdW": 0.24}, {"member": "ZrC (Zr site)", "note": "Its own record lists a doubt.", "PBEsol": 0.63, "RPBE": 0.61, "optB86b-vdW": 0.61}, {"member": "NbC (Nb site)", "note": "Its own record lists a doubt.", "r²SCAN": -0.04, "PBEsol": -0.06, "RPBE": -0.05, "optB86b-vdW": -0.06}, {"member": "Mo₂C (Mo site)", "r²SCAN": 1.16, "PBEsol": 1.1, "RPBE": 0.98, "optB86b-vdW": 1.11}, {"member": "hexagonal MoC (Mo site)", "r²SCAN": 1.23, "PBEsol": 1.35, "RPBE": 1.27, "optB86b-vdW": 1.23}, {"member": "HfC (Hf site)", "note": "Its own record lists a doubt.", "r²SCAN": 0.82, "RPBE": 0.74, "optB86b-vdW": 0.76}, {"member": "TaC (Ta site)", "r²SCAN": -0.05, "PBEsol": -0.06, "RPBE": -0.06, "optB86b-vdW": -0.06}, {"member": "Ta₂AlC (Al site)", "note": "A host atom's hop limits the path, and atoms can take wrong sites well under its top. Cycles with two host atoms on wrong sites weren't tried, so the barrier is an upper bound. Its own record lists a doubt.", "PBEsol": 0.27, "RPBE": 0.39, "optB86b-vdW": 0.37}, {"member": "Ta₂C (Ta site)", "r²SCAN": 1.11, "PBEsol": 1.22, "RPBE": 1.09, "optB86b-vdW": 1.15}, {"member": "WC (W site)", "note": "Its own record lists a doubt.", "r²SCAN": 1.48, "PBEsol": 1.49, "RPBE": 1.44, "optB86b-vdW": 1.39}, {"member": "W₂C (W site)", "r²SCAN": 0.44, "PBEsol": 0.36, "RPBE": 0.27, "optB86b-vdW": 0.38}]}]}